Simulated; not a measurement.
{"formula": "Ag3PO4", "space_group": "I-42m", "property": "surface energy and band edges", "of": {"face": "(2 1 3)", "terminations": ["O, with Ag (out of AgO) at 0.59 Å and Ag at 1.04 Å beneath it as cut", "O (out of AgO), with AgO at 0.36 Å and O at 0.66 Å beneath it as cut"]}, "method": {"name": "r²SCAN on a slab", "program": "dft"}, "notes": ["The cut isn't flat, but goes round some atoms.", "The cut breaks 15.8 Ag–O (2.34 to 2.36 Å) bonds per nm², for the two new faces together.", "The slab's two sides differ, so its energy and stress are their means, and any pair of numbers is in the order of the terminations.", "The slab is bare and stoichiometric. A learned potential (PET-OMat) chose its cut.", "The remaining notes are on the crystal's structure and ground state.", "r²SCAN puts Cu's and Ag's filled d levels too high, so such a compound's gap is typically 0.8 to 1.5 eV too narrow, and can close."], "caution": "Some of these results are doubtful; see the notes after them.", "values": {"mean_surface_energy_J_per_m2": null, "ionisation_energy_eV": null, "electron_affinity_eV": null}, "structure": {"cell": {"a": 4.874, "c": 9.634}, "sites": [["Ag", "2a", 0, 0, 0], ["Ag", "4d", 0, 0.5, 0.25], ["P", "2b", 0, 0, 0.5], ["O", "8i", 0.1831, 0.1831, 0.4074]], "relaxed_in": "r²SCAN", "starting_structure": "a calculated one from the Open Quantum Materials Database", "slab": {"atoms": 72, "thickness_A": 16.2, "surface_cell": {"a": 5.92, "b": 10.9, "gamma": 79.4}}}, "ground_state": {"method": "r²SCAN", "program": "dft", "energy_above_hull_meV_per_atom": 35, "magnetic_order": "none"}, "notes_on_the_results": {"notes": ["As cut, the slab seems to have an electric field inside, from a polar cut or from charge that passes between its sides, and it wasn't relaxed. Another termination of this face needn't have one. Such a field tilts a slab's levels, and makes its energy depend on its thickness. So its figures are unreliable, and none is given as a value.", "The remaining notes are on the crystal's structure and ground state.", "The crystal lies 35 meV per atom above another structure of this formula, one built by analogy with a form of Ag₃VO₄, in space group C2/c.", "Another structure of this formula, a measured one (COD 1007043) in space group P-43n, lies 23 meV per atom below the crystal."], "on_the_method": {"known_error": "None applies, since it gives no value."}}, "run_times": {"this_property": ["The learned potential PET-OMat, first guess at the structure, which DFT may not use (8 atoms): 13 s on 4 vCPUs (AMD EPYC).", "The learned potential PET-OMat, screening and relaxations of candidate slabs, 4 runs (at most 128 atoms): from 96 s (1 face) to 8.3 min (12 faces) on 16 vCPUs (Intel Xeon), summing to 15 min.", "r²SCAN single point, 13 runs: from 37 s (32 atoms, 25 k-points, cell with vacuum) to 7.9 min (72 atoms, 50 k-points, cell with vacuum) on 16 vCPUs (Intel Xeon), summing to 28 min.", "r²SCAN single point, 7 runs: from 12 s (8 atoms, 250 k-points) to 53 s (24 atoms, 25 k-points, cell with vacuum) on 4 vCPUs (Intel Xeon), summing to 3.6 min.", "r²SCAN relaxation in a fixed cell, 8 runs (cell with vacuum): from 24 s (24 atoms, 16 k-points, 6 steps) to 3.8 min (80 atoms, 12 k-points, 8 steps) on 16 vCPUs (Intel Xeon), summing to 16 min.", "r²SCAN single point with band energies, 4 runs (cell with vacuum): from 72 s (48 atoms, 25 k-points, bands at 22 k-points) to 4.3 min (80 atoms, 18 k-points, bands at 18 k-points) on 16 vCPUs (Intel Xeon), summing to 11 min.", "r²SCAN single point with band energies (8 atoms, 147 k-points, bands at 1 k-point): 6 s on 4 vCPUs (Intel Xeon).", "HSE06 single point with band energies (8 atoms, 147 k-points, bands at 3 k-points): 23 s on 16 vCPUs (Intel Xeon).", "HSE06 single point, 2 runs (9 k-points, cell with vacuum): 60 s (24 atoms) and 4.3 min (32 atoms) on 16 vCPUs (Intel Xeon).", "Together these used 20 vCPU-hours.", "These runs were for 5 cuts of its faces together."]}}